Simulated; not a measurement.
{"formula": "Fe2Cl3F", "space_group": "C2/m", "property": "magnetic ground state among collinear orders", "method": {"name": "r²SCAN+U+rVV10 (U = 2.5 eV on Fe)", "program": "dft", "known_error": "On oxides and halides with a U in our tests, it told rightly whether a magnet has a net moment or is an antiferromagnet in 158 of 184, missed measured ordered moments by 0.3 μB on average, and gave an order to 10 of 11 that really have none. Its competing phases and elements may have used any of our builds. Put on one zero, their energies agreed within 0.13 meV per atom in nine of ten, but about one magnetic run in fifty ended in another state."}, "notes": ["The moments are spins alone, and a site's is that within a sphere whose radius is about 0.4 of its atom's shortest bond.", "A label such as Fe1 counts that element's sites, in the structure's order.", "In our tests on five chlorides and bromides, the gap in r²SCAN with a U was up to 1.5 eV too narrow. We have tested no fluoride, whose gap may be several eV too narrow."], "caution": "Some of these results are doubtful; see the notes after them.", "structure": {"cell": {"a": 15.588, "b": 3.539, "c": 11.551, "beta": 126.31}, "sites": [["Fe", "4i", 0.2238, 0, 0.3527], ["Fe", "4i", 0.274, 0, 0.8909], ["Cl", "4i", 0.1304, 0, 0.919], ["Cl", "4i", 0.146, 0, 0.4838], ["Cl", "4i", 0.3936, 0, 0.8176], ["F", "4i", 0.2852, 0, 0.2364]], "relaxed_in": "r²SCAN+U+rVV10 (U = 2.5 eV on Fe)", "starting_structure": "a calculated one from the Alexandria database"}, "values": {"magnetic_order": "antiferromagnetic", "kind_of_order_is_decided_in_this_method": true, "net_moment_μB_per_formula_unit": 0.0, "site_moments_μB": {"Fe1": [3.42, -3.42], "Fe2": [3.49, -3.49], "Cl1": [0.09, -0.09], "Cl3": [0.08, -0.08], "F": [0.1, -0.1]}, "list_of_orders": [{"order": "the ground state's order (spins opposed in none of the Fe1–Fe2 pairs at 3.34 Å, all of the Fe1–Fe1 pairs at 3.50 Å, none of the Fe2–Fe2 pairs at 3.50 Å, none of the Fe1–Fe1 pairs at 3.54 Å and all of the Fe2–Fe2 pairs at 5.92 Å)", "energy_meV_per_magnetic_atom": -1.5}, {"order": "spins opposed in none of the Fe1–Fe2 pairs at 3.34 Å, all of the Fe1–Fe1 pairs at 3.50 Å, none of the Fe2–Fe2 pairs at 3.50 Å, none of the Fe1–Fe1 pairs at 3.54 Å and none of the Fe2–Fe2 pairs at 5.92 Å", "energy_meV_per_magnetic_atom": -1.2}, {"order": "spins opposed in none of the Fe1–Fe2 pairs at 3.34 Å, all of the Fe1–Fe1 pairs at 3.50 Å, all of the Fe2–Fe2 pairs at 3.50 Å, none of the Fe1–Fe1 pairs at 3.54 Å and none of the Fe2–Fe2 pairs at 5.92 Å", "energy_meV_per_magnetic_atom": -0.8}, {"order": "parallel spins", "energy_meV_per_magnetic_atom": 0}, {"order": "spins opposed in all of the Fe1–Fe2 pairs at 3.34 Å, all of the Fe1–Fe1 pairs at 3.50 Å, none of the Fe2–Fe2 pairs at 3.50 Å, none of the Fe1–Fe1 pairs at 3.54 Å and all of the Fe2–Fe2 pairs at 5.92 Å", "energy_meV_per_magnetic_atom": 1.7}]}, "ground_state": {"method": "r²SCAN+U+rVV10", "program": "dft", "energy_above_hull_meV_per_atom": 46}, "notes_on_the_results": {"notes": ["By their coarse meshes of k-points, the list's energies can be several meV off.", "Spins are parallel out to 3.34 Å, and opposed in all of the Fe1–Fe1 pairs at 3.48 Å and in none of the Fe2–Fe2 pairs at 3.50 Å.", "This is the lowest state found from 27 collinear starts. The list's distances and energies, per Fe, are from rougher runs with fewer k-points, on the structure relaxed from parallel spins. With the two compared states relaxed and with the full k-points, this state lies 1.6 meV per Fe below parallel spins. The list leaves out further states, from −0.8 up.", "The electrons with a U may settle in several states, and this is the lowest that a search found in this cell. A run that starts from free atoms' orbitals, with high parallel spins, ends instead in a metal. That lies 230 meV per atom above the lowest state that a search of the orbitals finds, with both on a starting guess that a learned potential had relaxed and DFT hadn't."]}}